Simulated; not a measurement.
{"reaction": "GaH2(tBu) → GaH2 + tBu", "what": "Loss of tBu from (tert-butyl)dihydridogallium as a radical, in the gas", "ligands": {"tBu": "tert-butyl"}, "about": "Each species is calculated as one uncharged molecule in vacuum, in its lowest form found, whatever its form in a real solid, liquid or vapour. Molecules are chosen to fill series, and some have never been made.", "series": ["Loss of tBu from MH2(tBu) as a radical, in the gas", "Loss of X from GaH2X as a radical, in the gas", "Loss of tBu from Ga(tBu)Z2 as a radical, in the gas"], "method": {"program": "The DFT code, in Gaussian basis sets, with all electrons and scalar relativity (X2C).", "structures": "Shapes, conformers and spins were searched with the learned potential OrbMol-v2. The lowest few of each spin were then relaxed in PBE0-D3(BJ), which also gave the harmonic vibrations. That used x2c-TZVPPall on C and H, and the energies' basis on other atoms.", "energies": "Single points on those structures, each with a search for lower electronic states, in x2c-TZVPPall (quadruple zeta from K on) with added diffuse functions, and with no counterpoise correction. Open shells are unrestricted, and so is a singlet where that lowers it. Each species has the spin that is lowest in ωB97M-V, which is the main method. ωB97M(2) is a double hybrid.", "CCSD(T)": "On restricted Hartree–Fock orbitals, in x2c-TZVPPall, plus MP2's change on going to x2c-QZVPPall with added diffuse functions. Hf to Hg instead have cc-pwCVTZ-PP and cc-pwCVQZ-PP, with core potentials. The valence is correlated, with any shells just under it, and the rest is frozen. It isn't extrapolated to a complete basis.", "thermal_terms": "An ideal gas at 1 bar, of rigid rotors with PBE0-D3(BJ)'s unscaled harmonic vibrations. The entropy of modes under about 100 cm⁻¹ is damped by Grimme's formula. Only one conformer counts, so entropies and free energies of floppy molecules are rough. All the methods share these terms, and the spin–orbit shift.", "charges_and_bond_orders": "Intrinsic charges and spin populations come from the DFT code's own form of intrinsic atomic orbitals, and bond orders are Wiberg–Mayer indices in similar orbitals.", "spin_orbit_coupling": "Only degenerate radicals' first-order lowering is counted, from their PBE0 orbitals, or for a free atom from the DFT code's built-in PBE atom."}, "check_against_measurements": "This reaction counts as unchecked, as the check had too few cases like it. On 36 measured main-group bond enthalpies (nearly all to H, halogens or alkyls, and none of them to Ga or In), ωB97M-V is off by a mean of 10 kJ/mol (3.1%), and passes the marks that were set beforehand.", "check_of_the_search": "Of 139 random reactions that were searched again, with 2.5 times the effort and other random starts, 0 of 263 species and 2 of 32 saddles came out over 4 kJ/mol lower. The largest fall in a barrier was 41 kJ/mol (13%). The reaction enthalpies moved by a mean of 0.1 kJ/mol (0.04%). That leaves out 1 whose repeat hadn't ended.", "products_less_reactants": {"enthalpy_at_298_K_kJ_per_mol": {"ωB97M-V": 264.4, "PBE0-D3(BJ)": 249.1, "r²SCAN-D4": 236.3, "ωB97M(2)": 274.2, "CCSD(T)": 276.5}, "agreement": "The 5 values agree on its sign. They span 40 kJ/mol, or 15% of ωB97M-V's.", "its_parts_kJ_per_mol": {"ωB97M-V electronic energy": 277.3, "spin–orbit shift": 0.0, "PBE0-D3(BJ) zero-point energy": -17.2, "heating to 298 K": 4.2}, "PBE0-D3(BJ)_entropy_at_298_K_J_per_mol_K": 160, "ωB97M-V_Gibbs_energy_at_1_bar_kJ_per_mol": {"298 K": 217, "500 K": 184, "700 K": 152}, "D3(BJ)_dispersion's_part_of_PBE0's_value_kJ_per_mol": 10.1}, "the_broken_bond_in_PBE0-D3(BJ)": {"ligand": "tBu", "distances_Å": {"Ga–C": 1.985}, "bond_order": 0.83, "relaxed_force_constant_N_per_m": 209, "ligand's_intrinsic_charge_e": -0.25, "ligand's_Bader_charge_e": -0.39, "electronic_energy_to_part_the_unrelaxed_fragments_kJ_per_mol": 299, "their_relaxation_afterwards_kJ_per_mol": {"the rest": 0, "the ligand": -37}}, "ceilings_on_the_rate": {"method": "A rough ceiling, as no path was searched: the equilibrium constant, times the rate at which the two products would rejoin if every collision of hard spheres 5 Å across did so, and at most kT/h. A barrier to rejoining, a change of spin or the need to line up makes the real rate lower, perhaps by powers of ten. It's the forward rate alone, in the high-pressure limit, so a small molecule at a reactor's pressure can be far slower, and a surface far faster. The rates aren't checked against measurements, and an error of 10 kJ/mol changes one 8-fold at 300 °C. The methods share their entropies, whose error can be tenfold too, and isn't in the spread.", "200 °C": {"log10_of_the_rate_per_s": {"ωB97M-V": -10.9, "PBE0-D3(BJ)": -9.3, "r²SCAN-D4": -7.9, "ωB97M(2)": -12.0, "CCSD(T)": -12.3}, "spread_across_methods_in_powers_of_ten": 4.4, "in_ωB97M-V": {"set_by": "the products' parting", "ΔH_kJ_per_mol": 263, "log10_of_the_prefactor_of_exp(−ΔH/RT)_per_s": 18.1}}, "300 °C": {"log10_of_the_rate_per_s": {"ωB97M-V": -5.9, "PBE0-D3(BJ)": -4.5, "r²SCAN-D4": -3.3, "ωB97M(2)": -6.8, "CCSD(T)": -7.0}, "spread_across_methods_in_powers_of_ten": 3.7, "in_ωB97M-V": {"set_by": "the products' parting", "ΔH_kJ_per_mol": 262, "log10_of_the_prefactor_of_exp(−ΔH/RT)_per_s": 18.0}}, "400 °C": {"log10_of_the_rate_per_s": {"ωB97M-V": -2.4, "PBE0-D3(BJ)": -1.2, "r²SCAN-D4": -0.2, "ωB97M(2)": -3.1, "CCSD(T)": -3.3}, "spread_across_methods_in_powers_of_ten": 3.1, "in_ωB97M-V": {"set_by": "the products' parting", "ΔH_kJ_per_mol": 261, "log10_of_the_prefactor_of_exp(−ΔH/RT)_per_s": 17.9}}}, "species": [{"species": "GaH2(tBu)", "name": "(tert-butyl)dihydridogallium", "formula": "C4H11Ga", "spin": "singlet", "starts_relaxed": {"by the learned potential": 24, "by DFT, until clearly higher": 1}, "in_PBE0-D3(BJ)": {"bonds_to_the_centre": [{"ligand": "H", "count": 2, "distances_Å": {"Ga–H": 1.563}, "bond_order": 0.94, "relaxed_force_constant_N_per_m": 217, "ligand's_intrinsic_charge_e": -0.16}, {"ligand": "tBu", "count": 1, "distances_Å": {"Ga–C": 1.985}, "bond_order": 0.83, "relaxed_force_constant_N_per_m": 209, "ligand's_intrinsic_charge_e": -0.25}], "angles_degrees": {"C–Ga–H": [119, 121], "H–Ga–H": [120]}, "centre's_charge_e": {"intrinsic": 0.57, "Bader": 1.2}, "dipole_moment_D": 0.7, "highest_filled_level_eV": -6.96, "orbital_gap_eV": 5.54, "zero_point_energy_kJ_per_mol": 349.6, "entropy_at_298_K_J_per_mol_K": 378, "strongest_harmonic_infrared_bands_[cm⁻¹,km/mol]": [[594, 92], [753, 208], [1942, 460], [3002, 145], [3106, 54]], "atoms_Å": "Ga 0.000 0.000 0.000; H -1.449 0.578 -0.086; H 0.553 -0.870 -1.175; C 1.933 -0.859 1.964; C 1.184 0.400 1.542; C 2.187 1.444 1.052; C 0.396 0.960 2.719; H 2.641 -0.627 2.771; H 2.506 -1.290 1.140; H 1.258 -1.632 2.342; H 2.890 1.697 1.857; H 2.781 1.082 0.208; H 1.702 2.377 0.750; H -0.328 0.239 3.107; H 1.073 1.219 3.545; H -0.154 1.865 2.450"}}, {"species": "GaH2", "name": "gallium dihydride", "formula": "H2Ga", "spin": "doublet", "⟨S²⟩_in_ωB97M-V": 0.752, "starts_relaxed": {"by the learned potential": 8, "by DFT, until clearly higher": 3}, "in_PBE0-D3(BJ)": {"bonds_to_the_centre": [{"ligand": "H", "count": 2, "distances_Å": {"Ga–H": 1.58}, "bond_order": 0.95, "relaxed_force_constant_N_per_m": 196, "ligand's_intrinsic_charge_e": -0.14}], "angles_degrees": {"H–Ga–H": [121]}, "centre's_charge_e": {"intrinsic": 0.29, "Bader": 0.75}, "centre's_intrinsic_spin_population": 0.84, "dipole_moment_D": 0.19, "highest_filled_level_eV": -5.59, "orbital_gap_eV": 3.2, "zero_point_energy_kJ_per_mol": 26.4, "entropy_at_298_K_J_per_mol_K": 225, "strongest_harmonic_infrared_bands_[cm⁻¹,km/mol]": [[737, 116], [1803, 93], [1872, 370]], "atoms_Å": "Ga 0.000 0.000 0.000; H -1.482 -0.367 0.408; H 0.833 -0.936 -0.963"}}, {"species": "tBu", "name": "tert-butyl radical", "formula": "C4H9", "smiles": "C[C](C)C", "spin": "doublet", "⟨S²⟩_in_ωB97M-V": 0.754}], "run_times": ["search over shapes, conformers and spins, with the learned potential OrbMol-v2, 3 runs (3 to 16 atoms): 9 to 71 s each on 4 vCPUs (AMD EPYC).", "PBE0-D3(BJ) relaxations and vibrations, in the DFT code (16 atoms): 88 s on 8 vCPUs (AMD EPYC).", "single points in four functionals, with PBE0's charges and bond orders, in the DFT code (16 atoms): 98 s on 8 vCPUs (AMD EPYC).", "PBE0-D3(BJ) relaxations and vibrations, in the DFT code, 2 runs (3 to 13 atoms): 42 to 53 s each on 4 vCPUs (AMD EPYC).", "single points in four functionals, with PBE0's charges and bond orders, in the DFT code, 2 runs (3 to 13 atoms): 19 to 39 s each on 4 vCPUs (AMD EPYC).", "CCSD(T) in a triple-zeta basis, and MP2 in a quadruple-zeta one, in the DFT code (16 atoms): 103 s on 16 vCPUs (AMD EPYC).", "CCSD(T) in a triple-zeta basis, and MP2 in a quadruple-zeta one, in the DFT code (3 atoms): 11 s on 4 vCPUs (AMD EPYC).", "CCSD(T) in a triple-zeta basis, and MP2 in a quadruple-zeta one, in the DFT code (13 atoms): 83 s on 8 vCPUs (AMD EPYC).", "PBE0-D3(BJ) single points of the two unrelaxed fragments, in the DFT code (3 atoms): 9 s on 4 vCPUs (AMD EPYC)."]}